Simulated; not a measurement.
{"material": "amorphous SiO₂/largely crystalline HfO₂ with an oxide layer of 75% Dy and 25% Ca", "family": "dipole layers between amorphous silica and largely crystalline hafnia", "design": {"dopant": "Ca", "codopant": "Dy", "share": 75}, "added_cations_1e14_per_cm2": {"Ca": 1.81, "Dy": 5.44}, "method": "Learned potentials made this structure. NEP89 quenched the two films, and PET-MAD relaxed them, and then, with every mass set to 25 u, melted the middle of the stack at 5000 K, held it at 3200 K for 4.5 ps, cooled it to 1400 K in 9 ps and then to 100 K, and relaxed it. r²SCAN in our DFT code at 500 eV (PAW, Γ point, dipole correction) then relaxed it for up to 12 steps, towards 0.12 eV/Å. Atoms tagged 0 stayed where the potentials put them, and those tagged 2 moved as one body. The undoped stacks' and crystalline oxides' values were calculated beforehand in our DFT code, with the same PAW files. A threshold shift is the vacuum step of a blank, which is the same stack with a layer of HfO₂, less this stack's. The learned potential is poor for open 4f shells, so it melted Y in place of Dy, and only the DFT relaxation tells the two apart. There Dy is trivalent, with its 4f electrons held in the core, so their levels are left out of the gap.", "check_against_measurements": "This method missed its check: for six elements, differences between mean shifts were 0.32 V off, where 0.25 was allowed and predicting no change gives 0.44. That supports a large change's direction, and not its size. The other quantities are unchecked. No measured shift was compared for Ca. Measured with Dy alone, in other stacks: about −0.25 V from a 1 nm cap, of which an unknown share reached the interface (Van Elshocht et al., Journal of Vacuum Science and Technology B 27, 209, 2009).", "limits": "There is no silicon channel, gate metal or fixed charge, and the layer was put at the interface by hand. The potentials have no explicit long-range electrostatics. PET-MAD's energies favour large dipoles more than r²SCAN's do, so it probably exaggerates differences between layers. The slab's free faces can set its gap. The melt's height is fixed by an assumed volume for each oxide, which the added thickness mostly repeats.", "note": "This is one small glass. Its step scatters from glass to glass by 0.6 to 1.2 V, depending on the layer, so only the mean of many is a prediction. A state's shares are as our DFT code divides it among the atoms, and another division would give other shares.", "caution": "Some of these results are doubtful; see the notes after them.", "zero_of_the_shifts": "The blank only adds HfO₂ to HfO₂, which should shift nothing, yet its vacuum step lies 0.26 ± 0.05 V from that of the stack with no layer, for an unknown cause. So the zero of these shifts is unsure by about that much, and those from the blank were mostly more negative than the measured ones.", "threshold_shift_of_all_cells_V": {"mean": -0.595, "standard_error": 0.078, "cells": 128, "mean_from_the_stack_with_no_layer": -0.33}, "r2SCAN": {"vacuum_step_hafnia_less_silica_eV": -0.112, "slab_gap_eV": 3.899, "highest_filled_state_shares": {"O": 0.92, "Si": 0.0, "Hf": 0.05, "Dy": 0.02, "Ca": 0.0}, "lowest_empty_state_shares": {"O": 0.66, "Si": 0.23, "Hf": 0.06, "Dy": 0.04, "Ca": 0.02}, "threshold_shift_V": -1.679, "largest_force_left_eV_per_angstrom": 0.158, "dopants": {"Ca": {"effective_coordination_number": 4.71, "oxygen_bond_angstrom": 2.318, "share_of_its_oxygens_on_Si": 0.8, "share_of_its_oxygens_on_Hf": 0.2}, "Dy": {"effective_coordination_number": 5.07, "oxygen_bond_angstrom": 2.251, "share_of_its_oxygens_on_Si": 0.33, "share_of_its_oxygens_on_Hf": 0.63}}, "Si_O_Si_bridges": 43, "oxygens_on_one_Si": 9, "O_O_bonds": 0}, "structure_from_the_learned_potentials": {"cell_angstrom": [10.5, 10.5, 29.0], "elements": "O O Si O Si O Si O O O O Si O Si O O Si O O O O O O Si O O O O Si O O O Si Si Si O O Si O O Si O Si O O Si Si O O Si O Si Si O Si Si O O O O O O O O O O O Si O O Si Si Hf O O Hf O Hf Hf O O O O O O Hf O Hf O O O O O Hf Hf O Hf Hf O O Hf Hf O O Hf Hf Hf O O Hf O Hf O O O O O O Hf Hf O O O Hf O Hf O O O O O O O O O O O O Hf O O O Hf Hf Dy O O O O O O Dy Dy O O O Ca Dy Ca O Dy Dy O", "tags": "1110001100010010101011111100111101111010010011000101000010111001101101012222221122122222112122221221112112112121112222121212112111211111211211211111111111111111111", "positions_angstrom": [[7.717, 3.153, 10.445], [3.417, 5.897, 9.903], [0.368, 6.1, 10.797], [10.055, 2.446, 8.952], [4.059, 4.326, 6.002], [10.076, 6.903, 7.794], [4.646, 3.118, 11.301], [1.027, 10.279, 12.085], [9.13, 8.247, 5.915], [6.52, 6.773, 7.757], [8.006, 0.011, 5.847], [4.697, 9.245, 10.8], [5.602, 4.932, 5.936], [1.937, 6.441, 5.694], [1.057, 7.207, 9.759], [5.473, 0.71, 6.584], [6.937, 5.945, 13.457], [7.048, 4.171, 7.989], [7.119, 7.095, 12.259], [9.766, 10.467, 7.7], [9.56, 0.396, 10.194], [5.364, 5.683, 13.66], [3.294, 8.624, 11.41], [3.24, 0.915, 9.44], [3.8, 1.979, 10.519], [9.543, 6.774, 11.498], [3.003, 5.303, 5.156], [2.064, 6.485, 7.319], [0.529, 0.702, 10.847], [8.654, 2.098, 12.596], [1.918, 3.67, 9.263], [1.217, 5.495, 11.976], [3.913, 1.186, 6.428], [8.017, 6.877, 10.949], [6.862, 4.222, 9.602], [5.266, 10.08, 12.102], [7.362, 5.645, 10.139], [9.46, 9.825, 6.21], [5.294, 3.951, 10.012], [7.665, 1.368, 8.042], [1.809, 9.397, 5.952], [8.11, 7.971, 9.75], [6.841, 5.403, 6.934], [6.835, 9.361, 7.96], [5.61, 8.141, 10.003], [0.446, 3.353, 9.908], [6.793, 7.977, 8.816], [0.389, 10.054, 5.426], [3.007, 0.001, 5.719], [4.787, 10.278, 13.701], [3.948, 2.685, 5.71], [3.013, 4.792, 8.935], [1.074, 7.456, 8.155], [0.328, 6.162, 5.389], [9.141, 1.09, 8.716], [9.542, 6.713, 6.267], [4.282, 10.199, 9.567], [3.537, 4.511, 7.483], [4.563, 1.242, 14.417], [5.599, 9.264, 14.629], [10.246, 4.798, 9.998], [3.166, 1.264, 7.874], [1.465, 8.93, 7.514], [0.616, 2.357, 11.248], [6.12, 4.024, 15.952], [2.218, 7.992, 5.19], [3.13, 9.897, 13.686], [7.541, 3.065, 12.091], [8.254, 5.712, 6.154], [1.543, 7.858, 13.103], [6.946, 0.243, 7.09], [2.18, 9.166, 12.556], [9.889, 8.738, 23.407], [2.885, 2.24, 21.838], [8.134, 4.644, 23.833], [8.137, 0.83, 22.318], [9.883, 2.242, 21.835], [4.636, 0.83, 22.321], [1.431, 8.278, 17.282], [7.962, 1.19, 20.156], [2.885, 7.488, 21.821], [1.137, 9.882, 23.839], [0.88, 1.533, 14.983], [8.14, 9.886, 23.839], [9.887, 4.961, 22.019], [6.388, 8.739, 23.411], [6.386, 10.215, 22.029], [1.138, 6.076, 22.301], [8.303, 9.878, 16.432], [6.125, 1.128, 18.2], [4.634, 9.886, 23.844], [10.149, 7.395, 18.183], [9.892, 7.488, 21.819], [2.887, 3.494, 23.419], [6.386, 3.497, 23.414], [8.135, 2.2, 23.79], [2.703, 2.292, 19.61], [9.885, 3.494, 23.417], [9.888, 10.215, 22.023], [3.11, 1.28, 17.888], [4.488, 10.244, 18.467], [9.727, 0.785, 16.09], [4.638, 2.198, 23.795], [6.203, 9.156, 17.95], [6.297, 7.53, 19.484], [1.137, 0.829, 22.317], [9.922, 8.406, 19.823], [1.107, 6.137, 20.238], [1.137, 7.44, 23.777], [9.987, 5.241, 19.297], [1.137, 4.638, 23.835], [1.417, 5.112, 16.376], [4.316, 3.483, 19.393], [4.458, 8.624, 19.668], [6.387, 4.962, 22.013], [8.14, 7.446, 23.772], [6.382, 2.241, 21.834], [2.889, 4.958, 22.021], [2.925, 7.169, 19.74], [8.137, 6.079, 22.299], [1.166, 6.967, 15.783], [4.638, 4.643, 23.835], [8.393, 6.348, 20.082], [2.886, 8.737, 23.409], [1.588, 8.646, 19.337], [6.12, 2.479, 19.707], [1.132, 2.195, 23.792], [4.741, 6.178, 20.11], [3.294, 9.276, 17.058], [7.806, 6.552, 14.694], [6.389, 7.491, 21.82], [1.049, 3.362, 19.18], [1.21, 1.018, 20.28], [0.756, 9.902, 16.369], [6.237, 6.647, 17.679], [9.827, 10.233, 18.99], [4.64, 7.445, 23.772], [0.527, 4.623, 14.686], [9.972, 1.926, 19.653], [2.887, 10.213, 22.025], [10.095, 4.805, 17.328], [4.505, 0.972, 20.19], [4.637, 6.077, 22.3], [7.819, 10.415, 18.442], [4.709, 3.592, 14.452], [5.936, 2.656, 12.248], [1.71, 0.522, 9.758], [7.685, 4.55, 12.85], [2.638, 6.367, 17.897], [6.709, 3.882, 18.513], [3.232, 4.221, 16.037], [6.818, 8.166, 16.0], [8.101, 3.702, 16.813], [8.978, 3.648, 19.692], [7.886, 8.856, 19.775], [9.104, 1.747, 17.725], [10.412, 6.629, 13.862], [2.63, 0.551, 15.802], [3.335, 6.178, 12.184], [3.719, 3.893, 12.326], [4.895, 4.861, 17.676], [10.391, 2.875, 13.652], [8.894, 2.372, 15.224]]}, "structure_after_r2SCAN": {"cell_angstrom": [10.5, 10.5, 29.0], "elements": "O O Si O Si O Si O O O O Si O Si O O Si O O O O O O Si O O O O Si O O O Si Si Si O O Si O O Si O Si O O Si Si O O Si O Si Si O Si Si O O O O O O O O O O O Si O O Si Si Hf O O Hf O Hf Hf O O O O O O Hf O Hf O O O O O Hf Hf O Hf Hf O O Hf Hf O O Hf Hf Hf O O Hf O Hf O O O O O O Hf Hf O O O Hf O Hf O O O O O O O O O O O O Hf O O O Hf Hf Dy O O O O O O Dy Dy O O O Ca Dy Ca O Dy Dy O", "tags": "1110001100010010101011111100111101111010010011000101000010111001101101012222221122122222112122221221112112112121112222121212112111211111211211211111111111111111111", "positions_angstrom": [[7.567, 2.992, 10.318], [3.508, 5.757, 9.941], [0.455, 6.078, 10.753], [10.055, 2.446, 8.952], [4.059, 4.326, 6.002], [10.076, 6.903, 7.794], [4.567, 2.756, 11.255], [1.11, 10.338, 12.016], [9.13, 8.247, 5.915], [6.52, 6.773, 7.757], [8.006, 0.011, 5.847], [4.484, 8.973, 10.725], [5.602, 4.932, 5.936], [1.937, 6.441, 5.694], [1.042, 7.27, 9.763], [5.473, 0.71, 6.584], [6.958, 5.628, 13.4], [7.048, 4.171, 7.989], [7.094, 6.868, 12.284], [9.766, 10.467, 7.7], [9.491, 0.363, 10.176], [5.398, 5.346, 13.66], [3.108, 8.339, 11.426], [3.119, 0.679, 9.364], [3.804, 1.544, 10.551], [9.477, 6.454, 11.4], [3.003, 5.303, 5.156], [2.064, 6.485, 7.319], [0.485, 0.651, 10.776], [8.628, 1.833, 12.415], [2.193, 3.417, 9.371], [1.331, 5.602, 11.967], [3.913, 1.186, 6.428], [7.946, 6.673, 10.94], [6.713, 4.097, 9.55], [5.116, 9.807, 11.985], [7.088, 5.502, 10.188], [9.46, 9.825, 6.21], [5.047, 3.65, 9.802], [7.665, 1.368, 8.042], [1.809, 9.397, 5.952], [8.069, 7.813, 9.781], [6.841, 5.403, 6.934], [6.835, 9.361, 7.96], [5.566, 8.027, 9.951], [0.626, 3.264, 9.847], [6.793, 7.977, 8.816], [0.389, 10.054, 5.426], [3.007, 0.001, 5.719], [4.738, 9.895, 13.61], [3.948, 2.685, 5.71], [3.402, 4.478, 9.085], [1.074, 7.456, 8.155], [0.328, 6.162, 5.389], [9.141, 1.09, 8.716], [9.542, 6.713, 6.267], [3.955, 9.815, 9.442], [3.537, 4.511, 7.483], [4.567, 0.856, 14.316], [5.569, 8.845, 14.476], [10.545, 4.753, 9.866], [3.166, 1.264, 7.874], [1.465, 8.93, 7.514], [0.64, 2.282, 11.202], [6.253, 3.489, 15.859], [2.218, 7.992, 5.19], [3.083, 9.498, 13.674], [7.518, 2.815, 11.964], [8.254, 5.712, 6.154], [0.956, 8.011, 13.108], [6.946, 0.243, 7.09], [1.992, 9.003, 12.539], [10.011, 8.045, 23.254], [3.008, 1.548, 21.686], [8.257, 3.952, 23.681], [8.26, 0.137, 22.166], [10.006, 1.55, 21.683], [4.759, 0.137, 22.169], [1.539, 7.709, 17.136], [8.077, 0.528, 20.006], [3.008, 6.795, 21.669], [1.26, 9.189, 23.686], [0.901, 0.987, 14.901], [8.263, 9.194, 23.687], [10.01, 4.268, 21.866], [6.51, 8.046, 23.258], [6.508, 9.522, 21.877], [1.261, 5.383, 22.149], [8.333, 9.216, 16.272], [6.234, 0.503, 18.054], [4.756, 9.193, 23.692], [10.301, 6.721, 18.006], [10.015, 6.796, 21.666], [3.01, 2.801, 23.267], [6.509, 2.804, 23.262], [8.257, 1.508, 23.638], [2.795, 1.675, 19.524], [10.008, 2.802, 23.265], [10.011, 9.522, 21.87], [3.216, 0.698, 17.797], [4.574, 9.636, 18.337], [9.747, 0.131, 15.894], [4.761, 1.506, 23.642], [6.276, 8.546, 17.843], [6.347, 6.92, 19.336], [1.26, 0.136, 22.165], [10.009, 7.678, 19.676], [1.236, 5.486, 20.093], [1.259, 6.747, 23.625], [10.168, 4.548, 19.118], [1.26, 3.946, 23.682], [1.536, 4.581, 16.176], [4.418, 2.838, 19.308], [4.536, 7.994, 19.519], [6.51, 4.269, 21.861], [8.262, 6.753, 23.62], [6.505, 1.548, 21.682], [3.011, 4.266, 21.868], [3.011, 6.532, 19.59], [8.26, 5.386, 22.147], [1.362, 6.446, 15.579], [4.761, 3.95, 23.683], [8.603, 5.664, 19.921], [3.009, 8.044, 23.257], [1.696, 8.011, 19.195], [6.21, 1.823, 19.578], [1.255, 1.503, 23.639], [4.837, 5.525, 19.931], [3.382, 8.71, 16.909], [7.881, 6.147, 14.619], [6.511, 6.799, 21.668], [1.149, 2.74, 19.118], [1.331, 0.348, 20.122], [0.824, 9.357, 16.3], [6.279, 6.058, 17.536], [9.919, 9.54, 18.875], [4.763, 6.752, 23.62], [0.622, 4.138, 14.475], [10.077, 1.222, 19.512], [3.009, 9.52, 21.873], [10.258, 4.15, 17.129], [4.623, 0.316, 20.054], [4.76, 5.385, 22.148], [7.928, 9.749, 18.315], [4.816, 3.139, 14.398], [5.916, 2.374, 12.106], [1.547, 0.456, 9.583], [7.655, 4.271, 12.718], [2.724, 5.75, 17.74], [6.76, 3.262, 18.422], [3.33, 3.655, 15.908], [6.748, 7.653, 15.86], [8.216, 3.042, 16.81], [9.081, 2.955, 19.338], [7.985, 8.164, 19.621], [9.202, 1.026, 17.566], [10.409, 6.24, 13.814], [2.657, 0.066, 15.758], [3.505, 5.889, 12.182], [3.693, 3.596, 12.254], [4.984, 4.262, 17.611], [10.395, 2.355, 13.619], [8.897, 1.759, 15.101]]}, "notes_on_the_results": {"known_limit": "Where our DFT code holds a lanthanide's 4f shell in the core, it uses pslibrary's PAW files with an added f projector. That projector was set by agreement with VASP, so a repeat in VASP isn't wholly independent. "}, "run_times": ["melt and quench of 2 cells with the learned potential PET-MAD, 64 runs (163 atoms): 2,611 to 8,496 s each on 4 vCPUs (AMD EPYC, Intel Xeon).", "r²SCAN relaxation in our DFT code, 128 runs (163 atoms): 133 to 1,072 s each on 16 vCPUs (AMD EPYC, Intel Xeon).", "HSE06 single point in our DFT code, 4 runs (163 atoms): 507 to 1,267 s each on 16 vCPUs (AMD EPYC, Intel Xeon)."]}